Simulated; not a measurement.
{"formula": "TlCuCoCl5", "space_group": "P1", "property": "relaxed structure and formation energy", "method": {"name": "r²SCAN+U+rVV10 (U = 2.3 eV on Co)", "program": "our DFT code", "known_error": "On oxides and halides with a U in our tests, it missed measured formation enthalpies by 0.03 eV per atom and volumes by 2% on average. Its competing phases and elements may have used any of our builds. Put on one zero, their energies agreed within 0.13 meV per atom in nine of ten, but about one magnetic run in fifty ended in another state."}, "notes": ["A learned potential took the relaxation's first steps, and DFT finished it. No distortion of lower symmetry was looked for, except any that an order of spins or orbitals brings, so the crystal may be unstable against one.", "The values with spin–orbit coupling rest on a further run, with no atom moved and the spins started along c. All the others leave it out. In our tests on six compounds, our DFT code and VASP differed by 0.01 eV per atom on average in the coupling's effect on the formation energy.", "The hull is built from a list of measured and predicted phases of these elements, in the same method. Most of those were relaxed by a learned potential and then loosely by DFT, which in a few left the potential's cell as it was.", "The energies of the metals with a U, and of O₂, F₂ and Cl₂, each have a shift that is fitted to measured formation enthalpies.", "A label such as Tl1 counts that element's sites, in the structure's order.", "The formation energy is relative to hcp Tl, fcc Cu, Co's fitted energy and Cl₂'s fitted energy.", "Our list of phases has no other structure of this formula, so none was compared.", "r²SCAN binds monovalent Cu in halides too weakly against divalent Cu and the metal, by 0.3 to 0.5 eV for each Cu atom in our tests against measurement. So it makes the real CuCl, CuBr and CuI unstable, and halides with less Cu too stable.", "Its gap is called direct or indirect in the zone of the magnetic cell, which is twice as large as the crystal's primitive cell and folds its bands.", "r²SCAN+U+rVV10 can choose the wrong magnetic order, or give one to a crystal that really has none."], "caution": "Some of these results are doubtful; see the notes after them.", "structure": {"cell": {"a": 7.006, "b": 7.205, "c": 8.431, "alpha": 100.35, "beta": 101.55, "gamma": 104.3}, "sites": [["Tl", "1a", 0, 0, 0], ["Tl", "1a", 0.2939, 0.7318, 0.468], ["Cu", "1a", 0.6445, 0.3656, 0.7334], ["Cu", "1a", 0.6482, 0.3685, 0.231], ["Co", "1a", 0.345, 0.6598, 0.9662], ["Co", "1a", 0.9527, 0.0776, 0.5026], ["Cl", "1a", 0.0552, 0.61, 0.7698], ["Cl", "1a", 0.2445, 0.1289, 0.6979], ["Cl", "1a", 0.3476, 0.422, 0.1136], ["Cl", "1a", 0.4219, 0.9471, 0.1585], ["Cl", "1a", 0.5381, 0.391, 0.4668], ["Cl", "1a", 0.5836, 0.6608, 0.8177], ["Cl", "1a", 0.7092, 0.0702, 0.6476], ["Cl", "1a", 0.7709, 0.3508, 0.0007], ["Cl", "1a", 0.8766, 0.7903, 0.3089], ["Cl", "1a", 0.9501, 0.3117, 0.3522]], "relaxed_in": "r²SCAN+U+rVV10 (U = 2.3 eV on Co)", "before_relaxation": {"source": "a calculated one from the Alexandria database", "space_group": "C2/c", "cell": {"a": 9.386, "b": 11.526, "c": 8.451, "beta": 105.81}, "sites": [["Tl", "4e", 0, 0.3631, 0.25], ["Cu", "4a", 0, 0, 0], ["Co", "4e", 0, 0.7127, 0.25], ["Cl", "4e", 0, 0.0759, 0.25], ["Cl", "8f", 0.123, 0.1744, 0.6166], ["Cl", "8f", 0.1507, 0.4007, 0.9324]]}}, "values": {"formation_energy_eV_per_atom": -0.922, "energy_above_hull_meV_per_atom": 49, "band_gap_eV": 0.73, "gap_is_direct": false, "least_direct_gap_eV": 0.74, "density_g_per_cm3": 4.27, "volume_Å3_per_atom": 24.51, "magnetic_order": "antiferromagnetic", "kind_of_order_is_decided_in_this_method": true, "net_moment_μB_per_formula_unit": 0.0, "formation_energy_with_spin_orbit_eV_per_atom": -0.899, "band_gap_with_spin_orbit_eV": 0.73, "dimensions_of_bonding": 3, "is_polar": true, "nearest_neighbours_Å": {"Co–Cl": 2.25, "Cu–Cl": 2.27, "Tl–Cl": 3.12}, "neighbours": {"Tl1 and Tl2": "9 Cl at 3.12 to 3.54 Å", "Cu1": "6 Cl (4 at 2.28 to 2.31 and 2 at 2.82 to 2.90 Å) [CuCl₆ octahedron, uneven bonds, angles 84 to 96°]", "Cu2": "6 Cl (4 at 2.27 to 2.32 and 2 at 2.95 Å) [CuCl₆ octahedron, uneven bonds, angles 84 to 97°]", "Co1 and Co2": "4 Cl at 2.25 to 2.29 Å [CoCl₄ tetrahedron, angles 104 to 116°]", "Cl1, Cl2, Cl4 and Cl9": "1 Co at 2.25 to 2.26 Å, 1 Cu at 2.82 to 2.95 Å and 2 Tl at 3.12 to 3.48 Å", "Cl3, Cl6, Cl7 and Cl10": "1 Co at 2.28 to 2.29 Å, 1 Cu at 2.29 to 2.32 Å (Co–Cl–Cu 116 to 121°) and 2 Tl at 3.18 to 3.54 Å", "Cl5 and Cl8": "2 Cu at 2.27 to 2.28 Å (134 to 138° apart) and 1 Tl at 3.31 to 3.32 Å"}, "shortest_distances_of_other_pairs_Å": {"Tl–Co": 3.86, "Cu–Co": 3.89}, "lowest_mixture_of_other_formulas": [{"formula": "TlCoCl3", "space_group": "Pnma", "share_of_atoms": 0.625, "formation_energy_eV_per_atom": -1.117, "structure_is_by_analogy": true}, {"formula": "CuCl2", "space_group": "C2/m", "share_of_atoms": 0.375, "formation_energy_eV_per_atom": -0.73, "structure_is_from": "the Materials Project"}], "energy_above_that_mixture_meV_per_atom": 49}, "notes_on_the_results": {"notes": ["The crystal's relaxation began in space group C2/c with 16 atoms in the primitive cell, and didn't keep that symmetry.", "Through its 9 Cl, each Tl shares edges with 4 Tl, 4 Cu and 3 Co, and corners with 2 Cu and 2 Co. Through its 6 Cl, each Cu shares edges with 4 Tl, and corners with 2 Tl, 2 Cu (Cu–Cl–Cu 134 to 138°) and 4 Co. Through its 4 Cl, each Co shares edges with 3 Tl, and corners with 2 Tl and 4 Cu.", "Occupations of the d shells' natural orbitals, out of 1 for each spin, with U = 2.3 eV on Co: Co2, majority 1.00 × 4, 0.99 and minority 0.99 × 2, 0.12, 0.11, 0.10; Co1, majority 1.00 × 3, 0.99 × 2 and minority 0.99 × 2, 0.13, 0.11, 0.10.", "The electrons with a U may settle in several states, and this is the lowest that a search found in this cell.", "The crystal has moments on Cu, which has no U, and in our tests on such compounds the gap in r²SCAN+U+rVV10 was typically a third of HSE06's."]}, "run_times": {"relaxation_and_ground_state": ["The learned potential PET-OMat, first guess at the structure, which DFT may not use (16 atoms): 10 s on 4 vCPUs (AMD EPYC).", "Our DFT code, r²SCAN+U+rVV10 single point, 3 runs (16 atoms): from 9 s (32 k-points, light settings) to 40 s (24 k-points, spin-polarised) on 4 vCPUs, summing to 81 s.", "Our DFT code, r²SCAN+U+rVV10 single point, 77 runs: from 7 s (16 atoms, 32 k-points, spin-polarised, light settings) to 93 s (32 atoms, 18 k-points, spin-polarised, light settings) on 16 vCPUs, summing to 47 min.", "Our DFT code, r²SCAN+U+rVV10 search for the lowest filling of the orbitals, 2 runs (16 atoms, spin-polarised, light settings): 73 s (9 k-points) and 3.4 min (8 k-points) on 4 vCPUs.", "Our DFT code, r²SCAN+U+rVV10 search for the lowest filling of the orbitals (32 atoms, 4 k-points, spin-polarised, light settings): 52 s on 16 vCPUs (Intel Xeon).", "Our DFT code, r²SCAN+U+rVV10 single point (16 atoms, 24 k-points, spin-polarised): 62 s on 4 vCPUs (AMD EPYC).", "Our DFT code, r²SCAN+U+rVV10 single point, 3 runs (16 atoms, spin-polarised): from 22 s (48 k-points, light settings) to 85 s (36 k-points) on 16 vCPUs (Intel Xeon), summing to 2.6 min.", "Our DFT code, r²SCAN+U+rVV10 relaxation, 12 runs (spin-polarised): from 16 s (16 atoms, 48 k-points, 2 steps) to 4.2 min (32 atoms, 24 k-points, 10 steps) on 16 vCPUs, summing to 23 min.", "Our DFT code, r²SCAN+U+rVV10 single point with band energies, 4 runs (32 atoms, spin-polarised): from 39 s (3×3×3 k-mesh, bands at 13 k-points) to 5.0 min (72 k-points, bands at 52 k-points) on 16 vCPUs, summing to 11 min.", "Our DFT code, r²SCAN+U+rVV10+SOC single point with band energies (32 atoms, 3×3×3 k-mesh, bands at 13 k-points): 2.1 min on 16 vCPUs (Intel Xeon).", "Together these used 24 vCPU-hours."]}}